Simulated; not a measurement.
{"formula": "C16H18", "space_group": "P2_1/c", "property": "band gap", "method": {"name": "HSE06, without phonons or spin–orbit coupling, but for the values that name the coupling", "program": "dft", "known_error": "In our tests on crystals of molecules or rare-gas atoms, HSE06's gap was 2 to 4.6 eV narrower than our G₀W₀'s and 3.8 narrower than one measured band gap, though 0.3 above one edge of absorption."}, "notes": ["Coordinates of k are in the reciprocal axes of the conventional cell."], "values": {"band_gap_eV": 5.1, "gap_type": "direct", "valence_top_at": "zone-boundary point k = (0.5, 0, 0)", "conduction_bottom_at": "zone-boundary point k = (0.5, 0, 0)", "least_direct_gap_eV": 5.1, "band_gap_with_spin_orbit_eV": 5.1}, "structure": {"cell": {"a": 5.556, "b": 8.461, "c": 12.261, "beta": 92.48}, "sites": [["C", "4e", 0.0227, 0.1368, 0.1281], ["C", "4e", 0.0709, 0.5053, 0.4485], ["C", "4e", 0.0936, 0.5801, 0.1788], ["C", "4e", 0.1352, 0.6614, 0.277], ["C", "4e", 0.248, 0.5972, 0.0932], ["C", "4e", 0.3351, 0.7612, 0.2864], ["C", "4e", 0.4451, 0.6984, 0.1035], ["C", "4e", 0.4875, 0.7191, 0.7005], ["H", "4e", 0.0328, 0.2468, 0.0813], ["H", "4e", 0.061, 0.0021, 0.3293], ["H", "4e", 0.0598, 0.1079, 0.9051], ["H", "4e", 0.2061, 0.1076, 0.1575], ["H", "4e", 0.2137, 0.5314, 0.018], ["H", "4e", 0.2618, 0.5262, 0.4705], ["H", "4e", 0.3726, 0.6752, 0.8621], ["H", "4e", 0.3603, 0.1395, 0.7899], ["H", "4e", 0.4353, 0.214, 0.4633]], "relaxed_in": "r²SCAN+rVV10", "starting_structure": "a measured one from the Crystallography Open Database"}, "ground_state": {"method": "r²SCAN+rVV10", "program": "dft", "energy_above_hull_meV_per_atom": 107, "band_gap_eV": 4.33, "magnetic_order": "none"}, "notes_on_the_results": {"notes": ["Spin–orbit coupling doesn't change the gap in r²SCAN on this structure, and so is taken not to change HSE06's.", "The remaining notes are on the crystal's structure and ground state.", "Its volume ends 10% smaller than in the measured structure from which it began. The calculation leaves out thermal and zero-point expansion."]}, "run_times": {"this_property": ["HSE06 single point with band energies (68 atoms, 18 k-points, bands at 6 k-points): 19 s on 32 vCPUs (Intel Xeon).", "r²SCAN single point, 2 runs (68 atoms): 8 s (16 k-points) and 19 s (72 k-points) on 16 vCPUs (Intel Xeon).", "r²SCAN single point with band energies, 3 runs (68 atoms, 16 k-points): from 11 s (bands at 16 k-points) to 24 s (bands at 54 k-points) on 16 vCPUs (Intel Xeon), summing to 52 s.", "r²SCAN+SOC single point with band energies (68 atoms, 16 k-points, with a search for the band edges over many further k-points): 33 s on 16 vCPUs (Intel Xeon).", "Together these used 40 vCPU-minutes.", "Of these, the runs added for a study of the band edges with spin–orbit coupling (methods run: r²SCAN, r²SCAN+SOC) used 30 vCPU-minutes.", "A calculation may also rest on runs that weren't added for it."]}}